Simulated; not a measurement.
{"formula": "Mg3VRh4", "space_group": "P4/mmm", "property": "magnetic moments under pressure", "method": {"name": "r²SCAN, from cells of slightly less and more volume with the shape and atoms relaxed, at 0 K", "program": "dft", "known_error": "In our tests of r²SCAN on three strongly magnetic metals, the net moment's fall with pressure was within 12% of the measured one in two of them, but three times too small in YFe₂, and in 29 crystals whose d ln m/d ln V was 1 or more, another meta-GGA found no magnetic order in half, and typically differed by a factor of two in the rest."}, "notes": ["The remaining notes are on the crystal's structure and ground state.", "r²SCAN can give a metal moments that are too large, or that the real one lacks, and can choose the wrong order."], "caution": "Some of these results are doubtful; see the notes after them.", "structure": {"cell": {"a": 3.052, "c": 12.381}, "sites": [["Mg", "1a", 0, 0, 0], ["Mg", "2g", 0, 0, 0.2477], ["V", "1b", 0, 0, 0.5], ["Rh", "2h", 0.5, 0.5, 0.126], ["Rh", "2h", 0.5, 0.5, 0.3854]], "relaxed_in": "r²SCAN", "starting_structure": "a calculated one from the Alexandria database"}, "values": {"log_moment_slope_with_log_volume": null, "hydrostatic_bulk_modulus_GPa": 144}, "ground_state": {"method": "r²SCAN", "program": "dft", "energy_above_hull_meV_per_atom": 40, "magnetic_order": "antiferromagnetic", "kind_of_order_is_decided_in_this_method": false}, "notes_on_the_results": {"notes": ["With 2% less and more volume (steps of 0.02 in ln V), and the shape and atoms relaxed, in the same magnetic order, the pressure changes by +3.03 and −2.74 GPa, which is a bulk modulus of 144 GPa. Each 1% of volume changes a by 0.32% and c by 0.36%.", "The integral of the spin density's size, which is 0.10 μB per atom, changes by +4.25% when squeezed and by −7.24% when stretched. Those make no single slope, as where the spin state changes. The squeezed side alone gives a d ln m/d ln V of −2.13 and the stretched side −3.62, and neither counts as a result.", "The remaining notes are on the crystal's structure and ground state.", "Another structure of this formula, one built by analogy with a form of ThMg₃Rh₄, in space group R-3m, lies 36 meV per atom below the crystal.", "The magnetic order is undecided, since the lowest states are too close to rank with confidence."]}, "run_times": {"this_property": ["r²SCAN relaxation in a fixed cell, 5 runs (16 atoms, 392 k-points, spin-polarised): from 30 s (3 steps) to 59 s (4 steps) on 16 vCPUs (AMD EPYC), summing to 3.5 min."]}}